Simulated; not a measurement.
{"material": "WSi2", "structure_type": "C11b", "space_group": "I4/mmm (139)", "method": "Plane-wave PAW DFT, on a perfect, fully ordered crystal. r²SCAN, PBEsol and RPBE each relaxed it at 0 K within its space group, and searched its primitive cell for a lower electronic or magnetic state. Each keeps its own lattice. The main method is r²SCAN, whose lattice and moments any further method takes, with no such search. Spin–orbit coupling is left out unless it's named. The linearised Boltzmann equation was solved with harmonic phonons and their couplings from density-functional perturbation theory. It leaves out thermal expansion, anharmonicity, defects, and scattering by other electrons or by spins. A mean resistivity is that of the mean conductivity. A mean free path is the Fermi surface's ρλ over the resistivity, unless it's weighted by the current.", "lab_check": "This method missed its lab check. At room temperature the main method differed from the measured phonon-limited resistivities of 10 compounds by a factor of 1.6 on average (7 too low). Studies of one compound can differ by 70%. It differed from 16 less certain values, most of which include defects' resistance, by a factor of 1.9 on average (15 too low).", "conventional_cell_by_method": {"r²SCAN": {"a_A": 3.2116, "c_A": 7.8037}, "PBEsol": {"a_A": 3.2026, "c_A": 7.8158}, "RPBE": {"a_A": 3.2433, "c_A": 7.8982}}, "primitive_cell_in_r²SCAN": {"vectors_A": [[-1.6058, 1.6058, 3.9019], [1.6058, -1.6058, 3.9019], [1.6058, 1.6058, -3.9019]], "fractional_sites": [["W", 0.0, 0.0, 0.0], ["Si", 0.3348, 0.3348, 0.0], ["Si", 0.6652, 0.6652, 0.0]]}, "by_method": {"r²SCAN": {"resistivity_uohm_cm": {"295 K": {"along a": 12.5, "along c": 8.4, "mean": 10.8}, "373 K": {"along a": 16.8, "along c": 11.2, "mean": 14.4}, "673 K": {"along a": 32.8, "along c": 21.7, "mean": 28.1}}, "at_295_K": {"mean_free_path_nm": {"along a": 44.0, "along c": 53.8}, "current_weighted_mean_free_path_nm": {"along a": 46.8, "along c": 54.1}}, "on_the_0_K_Fermi_surface": {"electron_phonon_coupling": 0.086, "transport_coupling": {"along a": 0.0856, "along c": 0.0707}, "log_mean_phonon_meV": 26.1, "squared_plasma_energy_eV2": {"along a": 6.86, "along c": 8.59}}}, "PBEsol": {"resistivity_uohm_cm": {"295 K": {"along a": 12.9, "along c": 8.61, "mean": 11.0}, "373 K": {"along a": 17.2, "along c": 11.5, "mean": 14.7}, "673 K": {"along a": 33.7, "along c": 22.3, "mean": 28.8}}, "at_295_K": {"mean_free_path_nm": {"along a": 40.2, "along c": 45.3}, "current_weighted_mean_free_path_nm": {"along a": 43.2, "along c": 46.0}}, "on_the_0_K_Fermi_surface": {"electron_phonon_coupling": 0.0923, "transport_coupling": {"along a": 0.0888, "along c": 0.0783}, "log_mean_phonon_meV": 24.9, "squared_plasma_energy_eV2": {"along a": 7.02, "along c": 9.35}}}, "RPBE": {"resistivity_uohm_cm": {"295 K": {"along a": 14.4, "along c": 9.47, "mean": 12.3}, "373 K": {"along a": 19.2, "along c": 12.6, "mean": 16.3}, "673 K": {"along a": 38.0, "along c": 24.7, "mean": 32.2}}, "at_295_K": {"mean_free_path_nm": {"along a": 37.4, "along c": 44.1}, "current_weighted_mean_free_path_nm": {"along a": 40.0, "along c": 44.8}}, "on_the_0_K_Fermi_surface": {"electron_phonon_coupling": 0.0923, "transport_coupling": {"along a": 0.0905, "along c": 0.0769}, "log_mean_phonon_meV": 24.0, "squared_plasma_energy_eV2": {"along a": 6.55, "along c": 8.49}}}, "r²SCAN with spin–orbit coupling": {"resistivity_uohm_cm": {"295 K": {"along a": 12.9, "along c": 8.74, "mean": 11.2}, "373 K": {"along a": 17.4, "along c": 11.6, "mean": 14.9}, "673 K": {"along a": 33.9, "along c": 22.7, "mean": 29.1}}, "at_295_K": {"mean_free_path_nm": {"along a": 44.5, "along c": 52.3}, "current_weighted_mean_free_path_nm": {"along a": 47.4, "along c": 52.5}}, "on_the_0_K_Fermi_surface": {"electron_phonon_coupling": 0.0841, "transport_coupling": {"along a": 0.0842, "along c": 0.0687}, "log_mean_phonon_meV": 26.1, "squared_plasma_energy_eV2": {"along a": 6.55, "along c": 8.02}}}}, "mean_resistivity_at_295_K": {"range_across_methods_as_percent_of_their_mean": 13.0, "over_copper's_in_the_same_functional": {"r²SCAN": 6.5, "PBEsol": 6.81, "RPBE": 6.57, "r²SCAN with spin–orbit coupling": 6.72}}, "convergence_in_r²SCAN_at_295_K": {"meshes": {"electrons": [25, 25, 25], "phonons": [5, 5, 5], "scattering": [20, 20, 20]}, "compared_with": {"electrons": [35, 35, 35], "phonons": [7, 7, 7], "scattering": [28, 28, 28]}, "largest_change_of_the_resistivity_along_an_axis_percent": 0.1}, "run_times": ["r²SCAN relaxation of the crystal, with a search for lower electronic states, in the DFT code (3 atoms): 173 s on 16 vCPUs (AMD EPYC).", "PBEsol relaxation of the crystal, with a search for lower electronic states, in the DFT code (3 atoms): 68 s on 32 vCPUs (AMD EPYC).", "RPBE relaxation of the crystal, with a search for lower electronic states, in the DFT code (3 atoms): 67 s on 32 vCPUs (AMD EPYC).", "r²SCAN phonons and phonon-limited resistivity, in the DFT code, 3 runs (3 atoms): 873 to 3,384 s each on 32 vCPUs (AMD EPYC).", "PBEsol phonons and phonon-limited resistivity, in the DFT code, 2 runs (3 atoms): 609 to 1,061 s each on 32 vCPUs (AMD EPYC).", "RPBE phonons and phonon-limited resistivity, in the DFT code, 2 runs (3 atoms): 569 to 891 s each on 32 vCPUs (AMD EPYC).", "r²SCAN with spin–orbit coupling phonons and phonon-limited resistivity, in the DFT code, 2 runs (3 atoms): 3,991 to 6,001 s each on 32 vCPUs (AMD EPYC)."]}